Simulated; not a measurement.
{"reaction": "ZnCl(NEtMe) → ZnHCl + MeN=CHMe", "what": "β-Hydride elimination from NEtMe in chloro(ethylmethylamido)zinc, in the gas", "ligands": {"NEtMe": "ethylmethylamido"}, "about": "Each species is calculated as one uncharged molecule in vacuum, in its lowest form found, whatever its form in a real solid, liquid or vapour. Molecules are chosen to fill series, and some have never been made.", "series": ["β-Hydride elimination from X in ZnClX, in the gas", "β-Hydride elimination from NEtMe in Zn(NEtMe)Z, in the gas"], "method": {"program": "The DFT code, in Gaussian basis sets, with all electrons and scalar relativity (X2C).", "structures": "Shapes, conformers and spins were searched with the learned potential OrbMol-v2. The lowest few of each spin were then relaxed in PBE0-D3(BJ), which also gave the harmonic vibrations. That used x2c-TZVPPall on C and H, and the energies' basis on other atoms.", "energies": "Single points on those structures, each with a search for lower electronic states, in x2c-TZVPPall (quadruple zeta from K on) with added diffuse functions, and with no counterpoise correction. Open shells are unrestricted, and so is a singlet where that lowers it. Each species has the spin that is lowest in ωB97M-V, which is the main method. ωB97M(2) is a double hybrid.", "CCSD(T)": "On restricted Hartree–Fock orbitals, in x2c-TZVPPall, plus MP2's change on going to x2c-QZVPPall with added diffuse functions. Hf to Hg instead have cc-pwCVTZ-PP and cc-pwCVQZ-PP, with core potentials. The valence is correlated, with any shells just under it, and the rest is frozen. It isn't extrapolated to a complete basis.", "thermal_terms": "An ideal gas at 1 bar, of rigid rotors with PBE0-D3(BJ)'s unscaled harmonic vibrations. The entropy of modes under about 100 cm⁻¹ is damped by Grimme's formula. Only one conformer counts, so entropies and free energies of floppy molecules are rough. All the methods share these terms, and the spin–orbit shift.", "charges_and_bond_orders": "Intrinsic charges and spin populations come from the DFT code's own form of intrinsic atomic orbitals, and bond orders are Wiberg–Mayer indices in similar orbitals.", "spin_orbit_coupling": "Only degenerate radicals' first-order lowering is counted, from their PBE0 orbitals, or for a free atom from the DFT code's built-in PBE atom."}, "check_against_measurements": "This kind of step is unchecked, as the check had no such case. On 16 measured enthalpies of reductive elimination (of H2, CH4, SiH4 or a halogen, mostly from groups 13 and 14), ωB97M-V is off by a mean of 11 kJ/mol (3.7%), and passes the marks that were set beforehand.", "check_of_the_search": "Of 139 random reactions that were searched again, with 2.5 times the effort and other random starts, 0 of 263 species and 2 of 32 saddles came out over 4 kJ/mol lower. The largest fall in a barrier was 41 kJ/mol (13%). The reaction enthalpies moved by a mean of 0.1 kJ/mol (0.04%). That leaves out 1 whose repeat hadn't ended.", "products_less_reactants": {"enthalpy_at_298_K_kJ_per_mol": {"ωB97M-V": 71.9, "PBE0-D3(BJ)": 82.9, "r²SCAN-D4": 76.8, "ωB97M(2)": 80.2, "CCSD(T)": 87.4}, "agreement": "The 5 values agree on its sign. They span 16 kJ/mol, or 22% of ωB97M-V's.", "its_parts_kJ_per_mol": {"ωB97M-V electronic energy": 88.6, "spin–orbit shift": 0.0, "PBE0-D3(BJ) zero-point energy": -17.7, "heating to 298 K": 1.0}, "PBE0-D3(BJ)_entropy_at_298_K_J_per_mol_K": 146, "ωB97M-V_Gibbs_energy_at_1_bar_kJ_per_mol": {"298 K": 28, "500 K": -4, "700 K": -37}, "D3(BJ)_dispersion's_part_of_PBE0's_value_kJ_per_mol": 10.5}, "barrier": {"path": "One step, in the reactant's spin, in which a hydrogen moves from the ligand's β carbon to the centre, through a four-membered ring. No other mechanism was searched, and one may be faster.", "search": "It's the lowest found in 16 tries with the learned potential OrbMol-v2, refined in PBE0-D3(BJ). Only the potential's own saddle, which lies close by, was followed downhill to both sides.", "check_against_measurements": "This reaction counts as unchecked, as the check had too few cases like it. A check on 9 measured activation energies (of β-hydride elimination from alkyls of B, Al and Ga, and of the decay of SiH4, Si2H6 and GeH4) missed its marks, as only 5 gave a saddle in PBE0. With ωB97M-V added for such saddles, 9 of the same cases give one, and ωB97M-V is off by a mean of 10 kJ/mol (6.3%), and most on Si2H6, whose saddle lies under its products. Its changes between like molecules are 83% off, and too few are clear for a verdict.", "from_the_separate_reactants_to_the_saddle_without_tunnelling": {"enthalpy_at_298_K_kJ_per_mol": {"ωB97M-V": 173.2, "PBE0-D3(BJ)": 170.3, "r²SCAN-D4": 160.4, "ωB97M(2)": 175.7, "CCSD(T)": 168.3}, "agreement": "The 5 values agree on its sign. They span 15 kJ/mol, or 9% of ωB97M-V's.", "its_parts_kJ_per_mol": {"ωB97M-V electronic energy": 190.4, "spin–orbit shift": 0.0, "PBE0-D3(BJ) zero-point energy": -16.1, "heating to 298 K": -1.1}, "PBE0-D3(BJ)_entropy_at_298_K_J_per_mol_K": -5, "ωB97M-V_Gibbs_energy_at_1_bar_kJ_per_mol": {"298 K": 175, "500 K": 174, "700 K": 174}, "D3(BJ)_dispersion's_part_of_PBE0's_value_kJ_per_mol": -0.8}, "saddle_in_PBE0-D3(BJ)": {"imaginary_wavenumber_cm⁻¹": 746, "breaking": [{"bond": "C–H", "length_Å": 1.611, "order": 0.44}, {"bond": "Zn–N", "length_Å": 2.002, "order": 0.19}], "forming": [{"bond": "Zn–H", "length_Å": 1.693, "order": 0.17}], "moving_hydrogen's_intrinsic_charge_e": -0.35, "centre's_intrinsic_charge_e": 1.42, "atoms_Å": "Zn 0.000 0.000 0.000; Cl 1.311 0.705 1.474; C -1.090 -2.284 -1.611; C -1.234 -0.792 -1.636; N -0.159 -0.057 -1.995; C -0.474 1.273 -2.486; H -0.117 -2.585 -1.220; H -1.149 -2.637 -2.644; H -1.881 -2.755 -1.027; H -1.585 -0.589 -0.077; H -2.231 -0.442 -1.925; H -1.123 1.229 -3.368; H -0.986 1.910 -1.743; H 0.447 1.780 -2.769"}}, "rates": {"method": "Transition-state theory for this one path, with no tunnelling or recrossing. It's capped where the step or its reverse would outrun the collisions of hard spheres 5 Å across. It's the forward rate alone, in the high-pressure limit, so a small molecule at a reactor's pressure can be far slower, and a surface far faster. The rates aren't checked against measurements, and an error of 10 kJ/mol changes one 8-fold at 300 °C. The methods share their entropies, whose error can be tenfold too, and isn't in the spread.", "200 °C": {"log10_of_the_rate_per_s": {"ωB97M-V": -6.3, "PBE0-D3(BJ)": -5.9, "r²SCAN-D4": -4.9, "ωB97M(2)": -6.5, "CCSD(T)": -5.7}, "spread_across_methods_in_powers_of_ten": 1.7, "in_ωB97M-V": {"set_by": "the saddle", "ΔH_kJ_per_mol": 173, "log10_of_the_prefactor_of_exp(−ΔH/RT)_per_s": 12.9}}, "300 °C": {"log10_of_the_rate_per_s": {"ωB97M-V": -2.8, "PBE0-D3(BJ)": -2.5, "r²SCAN-D4": -1.6, "ωB97M(2)": -3.0, "CCSD(T)": -2.4}, "spread_across_methods_in_powers_of_ten": 1.4, "in_ωB97M-V": {"set_by": "the saddle", "ΔH_kJ_per_mol": 173, "log10_of_the_prefactor_of_exp(−ΔH/RT)_per_s": 13.0}}, "400 °C": {"log10_of_the_rate_per_s": {"ωB97M-V": -0.3, "PBE0-D3(BJ)": -0.1, "r²SCAN-D4": 0.6, "ωB97M(2)": -0.5, "CCSD(T)": 0.0}, "spread_across_methods_in_powers_of_ten": 1.2, "in_ωB97M-V": {"set_by": "the saddle", "ΔH_kJ_per_mol": 173, "log10_of_the_prefactor_of_exp(−ΔH/RT)_per_s": 13.1}}}, "species": [{"species": "ZnCl(NEtMe)", "name": "chloro(ethylmethylamido)zinc", "formula": "C3H8ClNZn", "spin": "singlet", "starts_relaxed": {"by the learned potential": 32, "by DFT, until clearly higher": 1}, "in_PBE0-D3(BJ)": {"bonds_to_the_centre": [{"ligand": "Cl", "count": 1, "distances_Å": {"Zn–Cl": 2.075}, "bond_order": 0.49, "relaxed_force_constant_N_per_m": 259, "ligand's_intrinsic_charge_e": -0.69}, {"ligand": "NEtMe", "count": 1, "distances_Å": {"Zn–N": 1.793}, "bond_order": 0.54, "relaxed_force_constant_N_per_m": 364, "ligand's_intrinsic_charge_e": -0.65}], "angles_degrees": {"Cl–Zn–N": [179]}, "centre's_charge_e": {"intrinsic": 1.33, "Bader": 1.08}, "dipole_moment_D": 2.41, "highest_filled_level_eV": -6.07, "orbital_gap_eV": 5.32, "zero_point_energy_kJ_per_mol": 290.8, "entropy_at_298_K_J_per_mol_K": 392, "strongest_harmonic_infrared_bands_[cm⁻¹,km/mol]": [[1222, 73], [1280, 60], [2950, 76], [2965, 220], [2999, 44]], "atoms_Å": "Zn 0.000 0.000 0.000; Cl 1.694 -0.388 1.135; C -2.205 -1.903 -0.506; C -2.493 -0.590 -1.200; N -1.448 0.375 -0.989; C -1.684 1.638 -1.635; H -2.113 -1.763 0.577; H -1.278 -2.349 -0.880; H -3.004 -2.625 -0.673; H -3.456 -0.193 -0.838; H -2.629 -0.773 -2.278; H -1.780 1.527 -2.725; H -2.608 2.114 -1.276; H -0.866 2.337 -1.451"}}, {"species": "ZnHCl", "name": "chlorohydridozinc", "formula": "HClZn", "spin": "singlet", "starts_relaxed": {"by the learned potential": 8, "by DFT, until clearly higher": 3}, "in_PBE0-D3(BJ)": {"bonds_to_the_centre": [{"ligand": "H", "count": 1, "distances_Å": {"Zn–H": 1.502}, "bond_order": 0.66, "relaxed_force_constant_N_per_m": 242, "ligand's_intrinsic_charge_e": -0.43}, {"ligand": "Cl", "count": 1, "distances_Å": {"Zn–Cl": 2.084}, "bond_order": 0.4, "relaxed_force_constant_N_per_m": 253, "ligand's_intrinsic_charge_e": -0.72}], "angles_degrees": {"Cl–Zn–H": [180]}, "centre's_charge_e": {"intrinsic": 1.16, "Bader": 0.89}, "dipole_moment_D": 1.76, "highest_filled_level_eV": -8.93, "orbital_gap_eV": 8.27, "zero_point_energy_kJ_per_mol": 20.2, "entropy_at_298_K_J_per_mol_K": 244, "strongest_harmonic_infrared_bands_[cm⁻¹,km/mol]": [[431, 35], [457, 128], [2034, 70]], "atoms_Å": "Zn 0.000 0.000 0.000; H 1.409 -0.118 0.508; Cl -1.954 0.163 -0.706"}}, {"species": "MeN=CHMe", "name": "N-methylethanimine", "formula": "C3H7N", "smiles": "CC=NC", "spin": "singlet"}], "run_times": ["search over shapes, conformers and spins, with the learned potential OrbMol-v2, 3 runs (3 to 14 atoms): 12 to 45 s each on 4 vCPUs (AMD EPYC).", "PBE0-D3(BJ) relaxations and vibrations, in the DFT code (14 atoms): 59 s on 8 vCPUs (AMD EPYC).", "single points in four functionals, with PBE0's charges and bond orders, in the DFT code, 2 runs (14 atoms): 59 to 89 s each on 8 vCPUs (AMD EPYC).", "PBE0-D3(BJ) relaxations and vibrations, in the DFT code, 2 runs (3 to 11 atoms): 15 to 54 s each on 4 vCPUs (AMD EPYC).", "single points in four functionals, with PBE0's charges and bond orders, in the DFT code, 2 runs (3 to 11 atoms): 26 to 34 s each on 4 vCPUs (AMD EPYC).", "CCSD(T) in a triple-zeta basis, and MP2 in a quadruple-zeta one, in the DFT code, 2 runs (14 atoms): 134 to 171 s each on 16 vCPUs (AMD EPYC).", "CCSD(T) in a triple-zeta basis, and MP2 in a quadruple-zeta one, in the DFT code (3 atoms): 8 s on 4 vCPUs (AMD EPYC).", "CCSD(T) in a triple-zeta basis, and MP2 in a quadruple-zeta one, in the DFT code (11 atoms): 12 s on 8 vCPUs (AMD EPYC).", "search for the saddle point, with the learned potential OrbMol-v2 (14 atoms): 216 s on 4 vCPUs (AMD EPYC).", "PBE0-D3(BJ) saddle search and vibrations, in the DFT code (14 atoms): 74 s on 8 vCPUs (AMD EPYC)."]}